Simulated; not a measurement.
{"material": "amorphous Mo₆₄Nb₃₆", "nominal_atomic_percent": {"Mo": 64.0, "Nb": 36.0}, "how_its_cells_were_made": "The learned potential PET-MAD-S 1.6 cooled 6 melts of about 100 atoms (starting temperature 2100 to 2300 K) at 17 to 170 K/ps, with its pressure corrected to DFT's, to 45% of their starting temperature, and then to 300 K in a few ps. VASP, in r²SCAN at one k-point, without spin, then relaxed each glass's atoms and volume at 0 K. So fast a quench leaves more disorder than a real glass has, and the composition may really crystallise or unmix.", "cell": "Number 5 of 5. One cell's values scatter about the glass's.", "atoms_in_the_cell": {"Mo": 64, "Nb": 36}, "structure": {"method": "A learned potential's quench, relaxed in r²SCAN by VASP.", "cubic_cell_side_angstrom": 11.933, "positions_angstrom": {"Mo": [[7.03, 10.48, 8.34], [4.29, 7.43, 2.12], [10.21, 3.52, 2.03], [0.69, 1.11, 10.4], [7.59, 4.39, 0.4], [8.33, 9.56, 10.76], [10.69, 7.05, 9.65], [8.57, 5.47, 8.71], [10.87, 5.97, 7.2], [8.43, 5.68, 5.89], [3.57, 5.32, 3.74], [5.08, 8.4, 7.14], [10.27, 7.88, 5.65], [8.53, 7.44, 3.79], [1.95, 7.81, 0.88], [6.28, 8.97, 0.42], [6.65, 2.08, 11.39], [9.41, 10.01, 4.26], [8.83, 7.96, 8.04], [10.15, 11.36, 0.21], [8.16, 0.1, 10.08], [2.69, 5.28, 0.76], [6.46, 9.35, 3.27], [0.79, 5.9, 10.9], [0.44, 2.45, 7.3], [4.66, 3.87, 11.19], [7.66, 11.79, 4.27], [10.91, 8.08, 0.03], [2.9, 8.43, 8.28], [0.04, 5.82, 1.51], [11.9, 8.74, 7.84], [6.87, 6.82, 1.91], [10.0, 3.34, 6.76], [6.42, 4.83, 9.74], [5.3, 4.23, 5.22], [2.71, 11.77, 11.86], [5.85, 11.01, 6.09], [2.13, 3.58, 9.88], [7.68, 4.63, 3.52], [5.87, 1.39, 8.67], [5.74, 11.19, 10.89], [1.97, 9.76, 3.48], [9.57, 0.64, 2.6], [2.64, 10.38, 6.57], [8.89, 2.68, 4.59], [0.24, 11.6, 7.63], [2.7, 2.62, 0.7], [10.03, 4.95, 11.37], [0.09, 1.3, 1.17], [8.1, 7.04, 11.22], [0.06, 10.0, 5.44], [5.33, 6.41, 11.79], [6.22, 1.95, 4.29], [5.84, 6.66, 4.57], [7.68, 2.25, 2.08], [2.69, 3.26, 5.8], [4.61, 1.47, 6.26], [0.38, 3.54, 11.91], [3.42, 6.13, 6.38], [1.38, 7.8, 5.94], [6.1, 6.03, 7.29], [1.18, 8.25, 10.25], [4.48, 10.86, 8.62], [3.71, 2.37, 3.6]], "Nb": [[4.16, 10.16, 1.64], [10.47, 0.57, 5.61], [7.89, 0.99, 6.97], [11.39, 8.21, 2.91], [3.76, 9.02, 11.09], [5.32, 4.28, 2.01], [1.84, 10.7, 9.5], [0.75, 4.82, 5.54], [3.71, 6.27, 9.69], [9.44, 10.43, 7.11], [10.32, 1.04, 8.76], [0.77, 10.25, 0.48], [7.36, 8.71, 5.85], [4.97, 1.24, 1.35], [9.69, 2.08, 11.77], [3.87, 1.44, 10.39], [4.2, 3.82, 8.13], [7.01, 3.53, 7.01], [9.4, 6.25, 1.64], [10.6, 5.26, 4.07], [2.63, 1.18, 7.97], [8.37, 2.88, 9.39], [11.61, 11.19, 3.06], [1.44, 5.79, 8.28], [1.69, 0.52, 5.25], [1.64, 6.85, 3.49], [10.84, 10.18, 9.84], [11.15, 3.87, 9.25], [6.24, 8.03, 9.47], [11.72, 2.25, 4.13], [8.99, 9.27, 1.58], [2.2, 0.41, 2.48], [7.2, 11.48, 1.25], [4.5, 11.47, 3.97], [1.45, 3.75, 2.85], [4.05, 8.65, 4.7]]}}, "density": {"method": "The volume that VASP's r²SCAN gave after the learned potential's quench.", "known_error": "Against 31 measured amorphous metals it was 3% high on average, and its root-mean-square error in a change was 9%.", "g_per_cm3": 9.27}, "resistivity": {"method": "Calculated by the Kubo–Greenwood formula, in r²SCAN without spin, by our plane-wave PAW DFT code, at 500 eV on a shifted 3×3×3 mesh. The formula's delta function is broadened to a half-width of 0.1 eV at 1/e of its height. The conductivity is averaged over the axes. The structure is VASP's relaxed one, with no thermal motion, so the temperature enters only by the Fermi function. Spin–orbit coupling, localisation beyond the cell, and a real sample's impurities, voids and surfaces are left out.", "known_error": "It narrowly missed our bar on 93 measured amorphous metals with under 40% of Mn, Fe and Co. It was about 10% low on average, and the root-mean-square error of the logarithm was 26% (32% among films), against 53% for one constant. By a split made afterwards, the 71 that are based on transition metals give 21% against 28%, with 83% of clearly different pairs in the right order, where our bar is 85%. All ten that measure over 300 µΩ cm came out at 0.4 to 0.7 of that. Only one of the 93 held nitrogen, and none was a boride or phosphide of an early transition metal.", "at_300_k_microohm_cm": 103.0, "at_other_broadenings_microohm_cm": {"0.05 eV": 99.5, "0.2 eV": 108.0, "0.4 eV": 104.0}, "notes_on_the_results": {"cautions": ["Among the checked alloys that were calculated at 100 to 200 µΩ cm, one constant did as well as this method (22%), so a small difference from another such alloy may not be real."]}}, "density_of_states": {"method": "Our sums over the same levels, in r²SCAN without spin, by our plane-wave PAW DFT code, each broadened by exp(−x²/s²) with s = 0.15 eV, and counting both spins.", "known_error": "It wasn't checked against measurements. A measured Sommerfeld coefficient is larger than the bare one, by the electrons' coupling to vibrations and spins.", "at_the_fermi_level_per_ev_and_atom": 0.88}, "run_times": ["r²SCAN ground state and Kubo–Greenwood sums in our DFT code (100 atoms): 365 s on 16 vCPUs (AMD EPYC)."]}